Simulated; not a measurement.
{"formula": "Pd8GeSb2", "space_group": "Immm", "property": "Mössbauer parameters", "of": {"nucleus": "121Sb"}, "method": {"name": "r²SCAN", "program": "dft", "known_error": "In our tests its isomer shifts missed 16 measured ones by 0.5 mm/s on average, and its quadrupole couplings missed 83 measured ones of various elements, three of them Sb's, by 10% in the median."}, "notes": ["The parameters are for atoms at rest. Velocities are for the γ ray of 37.13 keV. The coupling is eQVzz, for the ground level's tabulated quadrupole moment Q of −543 mb (Stone, IAEA, INDC(NDS)-0833, 2021).", "The isomer shift is against InSb, from the density at the nucleus by a straight line that is fitted to the measured shifts of 16 sites. In our tests that line put InSb itself at +0.47 mm/s, and not at zero. How well it ranks similar crystals hasn't been tested.", "Spin–orbit coupling is left out, which can move the gradients at and beside Sb. In our tests it moved some heavy elements' by next to nothing, and Bi's in Bi₂Se₃ by over half."], "values": {"sites": {"Sb": {"isomer_shift_mm_per_s": 1.8, "quadrupole_coupling_mm_per_s": -2.15, "Vzz_1e21_V_per_m2": 4.91, "asymmetry": 0.79, "Vzz_axis": "along a"}}}, "structure": {"cell": {"a": 4.058, "b": 7.584, "c": 11.797}, "sites": [["Pd", "4g", 0, 0.3096, 0], ["Pd", "4i", 0, 0, 0.1271], ["Pd", "8l", 0, 0.2358, 0.3378], ["Ge", "2b", 0, 0.5, 0.5], ["Sb", "4j", 0.5, 0, 0.3136]], "relaxed_in": "r²SCAN", "starting_structure": "a calculated one from the Alexandria database"}, "ground_state": {"method": "r²SCAN", "program": "dft", "energy_above_hull_meV_per_atom": 59, "magnetic_order": "none"}, "notes_on_the_results": {"notes": ["By Löwdin's projections, Sb's valence shell holds 1.54 s and 3.33 p electrons, of which the p orbital along the axis of Vzz holds 1.10 electrons, and the two across it 1.12 each on average. These counts move charge from anions to cations, so they compare only between sites with like neighbours, and to about 0.03 electron. In our tests an imbalance of under 0.2 electron followed the gradient poorly. In a few test crystals an s electron was worth about −19 mm/s of shift, and a p electron +1."]}, "run_times": {"this_property": ["r²SCAN single point with electric field gradients (11 atoms, 1,080 k-points): 57 s on 16 vCPUs (Intel Xeon).", "r²SCAN single point with electric field gradients (11 atoms, 540 k-points): 57 s on 4 vCPUs (Intel Xeon).", "r²SCAN single point (11 atoms, 540 k-points): 40 s on 4 vCPUs (Intel Xeon).", "Together these used 22 vCPU-minutes."]}}